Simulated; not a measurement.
{"formula": "AgNO2", "space_group": "Imm2", "property": "Seebeck coefficient against doping and temperature", "of": {"carriers": "holes"}, "method": {"name": "Boltzmann equation at a constant relaxation time, on r²SCAN's bands with spin–orbit coupling and without rVV10", "program": "The DFT code and BoltzTraP2 26.3.1", "known_error": "In our only tests with gaps over 1 eV in r²SCAN, on three oxides and TiCoSb, whose gaps reach 2.2 eV, it fell short of all 14 measured coefficients, typically by a third."}, "notes": ["BoltzTraP2 interpolated the bands from 365 k-points that symmetry leaves distinct, and misses further points near the edges by about 1 meV.", "Each mass is that of one parabolic band with as many holes and the same conductivity or Seebeck coefficient. Those are of the holes alone, and count the undoped crystal's own among them.", "The values without an axis are for grains of all orientations side by side.", "While one sign of carrier conducts, the coefficient depends on how the relaxation time changes with energy, and not on its length. The second set of values has scattering in proportion to the density of states, which in doped crystals missed measurements by more, nearly always falling short, and sometimes had the wrong sign.", "Doping only moves the Fermi level in the static crystal's bands, which is crude at 10²¹ per cm³. Phonon drag and polarons are left out, and whether the crystal can be so doped or so heated isn't calculated.", "The remaining notes are on the crystal's structure and ground state.", "r²SCAN+rVV10 puts Cu's and Ag's filled d levels too high, so such a compound's gap is typically 0.8 to 1.5 eV too narrow, and can close."], "caution": "Some of these results are doubtful; see the notes after them.", "structure": {"cell": {"a": 3.159, "b": 6.336, "c": 5.115}, "sites": [["Ag", "2a", 0, 0, 0], ["N", "2a", 0, 0, 0.4414], ["O", "4d", 0, 0.1662, 0.5738]], "relaxed_in": "r²SCAN+rVV10", "starting_structure": "a measured one from the Crystallography Open Database"}, "values": {"net_doping_per_cm3": [1e+18, 1e+19, 1e+20, 1e+21], "seebeck_coefficient_microvolt_per_K": {"300 K": [646, 448, 256, 106], "600 K": [755, 556, 360, 181], "900 K": [775, 614, 417, 227]}, "seebeck_coefficient_with_scattering_by_density_of_states_microvolt_per_K": {"300 K": [587, 389, 199, 54], "600 K": [684, 486, 291, 122], "900 K": [713, 552, 356, 176]}, "seebeck_coefficient_by_axis_microvolt_per_K": {"a": {"300 K": [637, 439, 246, 95], "600 K": [736, 538, 342, 163], "900 K": [678, 588, 392, 202]}, "b": {"300 K": [646, 448, 256, 107], "600 K": [756, 558, 362, 183], "900 K": [810, 616, 419, 229]}, "c": {"300 K": [650, 452, 260, 110], "600 K": [760, 562, 366, 186], "900 K": [784, 620, 423, 233]}}, "conductivity_over_relaxation_time_1e18_per_ohm_m_s": {"300 K": [0.016, 0.16, 1.6, 15], "600 K": [0.015, 0.15, 1.5, 15], "900 K": [0.015, 0.15, 1.5, 14]}, "conductivity_over_relaxation_time_by_axis_1e18_per_ohm_m_s": {"a": {"300 K": [0.0092, 0.092, 0.91, 7.7], "600 K": [0.0078, 0.078, 0.77, 7.0], "900 K": [0.0073, 0.068, 0.67, 6.3]}, "b": {"300 K": [0.016, 0.16, 1.6, 15], "600 K": [0.015, 0.15, 1.5, 15], "900 K": [0.015, 0.15, 1.5, 14]}, "c": {"300 K": [0.023, 0.23, 2.3, 23], "600 K": [0.023, 0.23, 2.3, 23], "900 K": [0.023, 0.22, 2.2, 22]}}, "undoped_seebeck_coefficient_microvolt_per_K": {"900 K": 100}, "undoped_seebeck_coefficient_with_scattering_by_density_of_states_microvolt_per_K": {"900 K": 56}, "undoped_seebeck_coefficient_by_axis_microvolt_per_K": {"a": {"900 K": -440}, "b": {"900 K": 864}, "c": {"900 K": 138}}, "undoped_conductivity_over_relaxation_time_1e18_per_ohm_m_s": {"900 K": 0.0041}, "undoped_conductivity_over_relaxation_time_by_axis_1e18_per_ohm_m_s": {"a": {"900 K": 0.0038}, "b": {"900 K": 0.0024}, "c": {"900 K": 0.0061}}, "undoped_carriers_of_each_sign_per_cm3": {"900 K": 1.5e+17}, "fermi_level_below_the_valence_band_top_eV": {"300 K": [-0.13, -0.07, 0.0, 0.1], "600 K": [-0.32, -0.2, -0.08, 0.07], "900 K": [-0.53, -0.35, -0.17, 0.03]}, "conductivity_mass_in_electron_masses": {"300 K": [1.7, 1.8, 1.8, 1.9], "600 K": [1.8, 1.8, 1.9, 1.9], "900 K": [1.9, 1.9, 1.9, 2.0]}, "seebeck_mass_in_electron_masses": {"300 K": [3.3, 3.3, 3.3, 3.9], "600 K": [3.8, 3.8, 3.8, 4.1], "900 K": [3.9, 4.0, 4.0, 4.0]}, "highest_power_factor_over_relaxation_time_1e10_W_per_m_K2_s": {"300 K": 17, "600 K": 49, "900 K": 74}, "doping_at_that_power_factor_per_cm3": {"300 K": 1e+21, "600 K": 1e+21, "900 K": 1e+21}, "seebeck_coefficient_at_that_power_factor_microvolt_per_K": {"300 K": 106, "600 K": 181, "900 K": 227}, "gap_of_these_bands_eV": 1.36}, "ground_state": {"method": "r²SCAN+rVV10", "program": "dft", "energy_above_hull_meV_per_atom": 103, "magnetic_order": "none"}, "notes_on_the_results": {"notes": ["The undoped crystal's own electrons and holes change the coefficient by 10 μV/K or more up to 10¹⁸ per cm³ at 900 K, and the second set's often at heavier doping and lower temperature too. Those values hang on the gap, and on giving electrons and holes the same relaxation time. r²SCAN usually makes a gap too narrow. HSE06 gives these bands a gap of 2.65 eV.", "The bands have a gap of 1.36 eV, against a gap of 1.37 eV without spin–orbit coupling.", "Within 0.3 eV of their top, the valence bands have maxima at the zone-boundary point k = (0.5, 0.5, 0) (2 valleys). Here k is in the reciprocal axes of the conventional cell. Valleys with a barrier of under 15 meV between them count as one.", "The undoped values hang on the gap, and the coefficient above all on the assumption that electrons and holes have the same relaxation time. At 300 and 600 K the gap is too wide for the sums to give them.", "The highest power factor is sought among the dopings of 10¹⁷ to 10²¹ per cm³ that give the coefficient the carriers' own sign, and leave the Fermi level within 0.5 eV of the gap. At 300, 600 and 900 K it is still rising at one of those limits.", "The remaining notes are on the crystal's structure and ground state.", "Its volume ends 9% smaller and its cell's a ends 10% shorter than in the measured structure from which it began, which is beyond the usual error.", "The crystal's strongest bonds, judged by their lengths, formed chains before its relaxation, and now form a three-dimensional network."]}, "run_times": {"this_property": ["r²SCAN single point, 2 runs (4 atoms): 6 s (192 k-points) and 8 s (720 k-points) on 4 vCPUs (AMD EPYC).", "r²SCAN single point with band energies, 3 runs (4 atoms, 192 k-points): from 5 s (bands at 45 k-points) to 10 s (bands at 229 k-points) on 4 vCPUs (AMD EPYC), summing to 22 s.", "r²SCAN+SOC single point with band energies (4 atoms, 192 k-points, bands at 120 k-points): 13 s on 4 vCPUs (AMD EPYC).", "r²SCAN+SOC single point with band energies (4 atoms, 192 k-points, bands at 285 k-points): 8 s on 16 vCPUs (AMD EPYC).", "BoltzTraP2, band interpolation and Boltzmann transport (4 atoms, 6 bands, 365 irreducible k-points): 8 s on 4 vCPUs (AMD EPYC).", "BoltzTraP2, band interpolation and search for valleys (4 atoms, 6 bands, 365 irreducible k-points): 5 s on 4 vCPUs (AMD EPYC).", "Together these used 6.3 vCPU-minutes."]}}